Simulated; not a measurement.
{"formula": "Bi2MnTe4", "space_group": "R-3m", "property": "the optical frequencies, with the atoms that move in each", "method": {"name": "lattice dynamics at Γ, starting from the crystal as relaxed in rVV10", "program": "VASP 6.6.1", "run_in": "rVV10", "as_run": ["VASP calculated the vibrations at Γ from displacements in rVV10, for the relaxed crystal, in its magnetic order and averaged over that order's domains."], "in_general": "The harmonic frequencies at the zone centre of the primitive cell are calculated in the ground state's own method and magnetic order, for a metal or an insulator. They leave out the longitudinal shift, anharmonicity and the rest of the zone, so they can't show that a crystal is stable. Against 15 or more crystals' measurements, r²SCAN's and HSE06's highest frequency was typically 2 or 3% off, more if soft. Our DFT code gives the force constants, or VASP the forces on displaced atoms, from which our own scripts take them. The scripts impose the crystal's symmetry and the acoustic sum rule, and find the modes."}, "notes": ["VASP calculated the vibrations at Γ from displacements in rVV10, for the relaxed crystal, in its magnetic order and averaged over that order's domains."], "structure": {"cell": {"a": 4.393, "c": 41.462}, "sites": [["Bi", "6c", 0, 0, 0.4228], ["Mn", "3a", 0, 0, 0], ["Te", "6c", 0, 0, 0.1322], ["Te", "6c", 0, 0, 0.2968]], "relaxed_in": "rVV10", "starting_structure": "a measured one from the Crystallography Open Database"}, "values": {"lowest_optical_vibration_at_Γ_in_cm⁻¹": 28, "highest_vibration_at_Γ_without_the_longitudinal_shift_in_cm⁻¹": 140}, "notes_on_the_results": {"notes": ["Optical vibrations at Γ in cm⁻¹, each with the element that has the largest share of its kinetic energy: 28 (×2, 69% Bi), 47 (55% Bi), 49 (×2, 57% Te), 65 (×2, 89% Te), 77 (81% Te), 85 (×2, 52% Te), 102 (×2, 80% Te), 109 (100% Te), 113 (×2, 54% Mn), 117 (64% Mn), 139 (55% Te), 140 (38% Te). In a polar crystal these are the transverse frequencies.", "Each element's frequency in cm⁻¹, if one of its atoms moved in every primitive cell, all in step, with the other atoms held, as a root mean square over sites and directions: Bi 71, Mn 105 and Te 84. The root mean square of all the frequencies at Γ, with the three acoustic ones as zero, is 84 cm⁻¹."]}, "run_times": {"this_calculation": ["VASP, rVV10 forces in one displaced cell for Γ phonons, 14 runs (14 atoms, 100 k-points, spin-polarised): 8.5 to 20 min each on 16 vCPUs, summing to 3.2 h."]}}